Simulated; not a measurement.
{"formula": "LaOF", "space_group": "P4/nmm", "property": "point defect", "of": {"defect": "F vacancy"}, "method": {"name": "r²SCAN supercell at one k-point, searched from several starting structures in PBEsol, relaxed in VASP, given its energies by single points in our DFT code, corrected for its size, and set against HSE06's band edges", "program": "VASP 6.6.1 for the supercells' structures, with our DFT code for their energies, our DFT code for the band edges and the permittivity, and pydefect 0.10.1 for the correction", "known_error": "Seven anion vacancies' levels were 0.6 eV from measured ones on average; formation energies were 0.5 eV off for Schottky and Frenkel pairs, nearly all in halides, and a like calculation of neutral oxygen vacancies was 0.8 eV off. All those tests but the oxygen vacancies' had VASP's energies for the supercells, and not our DFT code's. The cells weren't relaxed again in our DFT code, which would usually change the energies only slightly. A capture's relaxation and emission peak are more sensitive to that."}, "notes": ["Charges from +1 to −3 were calculated, in a supercell of 48 atoms whose images lie 10.0 Å apart. There, at one mean-value k-point, away from Γ, VASP relaxed twelve defect structures with PBEsol, and then, with r²SCAN, the best at each charge that the defect held. A relaxation stops, often at its first step in the second functional, once it is predicted to gain under 4 meV more in the first or 8 meV in the second, and that gain is counted. One that runs out of steps may have up to 50 meV left. The size correction (after Kumagai and Oba) uses a static permittivity of 11.1 to 15.7 by axis.", "The remaining notes are on the crystal's structure and ground state.", "The gap in r²SCAN is typically 20 to 30% too narrow, by our tests."], "caution": "Some of these results are doubtful; see the notes after them.", "structure": {"origin_choice": 2, "cell": {"a": 4.076, "c": 5.827}, "sites": [["La", "2c", 0.25, 0.25, 0.2156], ["O", "2a", 0.75, 0.25, 0], ["F", "2b", 0.75, 0.25, 0.5]], "relaxed_in": "r²SCAN", "starting_structure": "a calculated one from the Materials Project"}, "values": {"host_band_gap_eV": 6.36, "stable_charges": [1, 0, -1], "further_charges_may_be_stable": true, "transition_levels": [{"charges": "+1/0", "above_valence_band_eV": 4.21, "below_conduction_band_eV": 2.15}, {"charges": "0/-1", "above_valence_band_eV": 5.33, "below_conduction_band_eV": 1.04}], "formation_energy_with_fermi_level_at_valence_band_top_eV": {"+1": -3.85, "0": 0.36, "-1": 5.69}, "formation_energy_with_fermi_level_in_mid_gap_eV": -0.67, "growth_for_these_energies": {"favours_the_defect": "most", "chemical_potentials_from_elements_at_0_K_eV": {"F": -6.34}, "in_equilibrium_with": ["elemental La", "solid La₂O₃ from the Materials Project"]}, "opposite_growth": {"chemical_potentials_from_elements_at_0_K_eV": {"F": -3.33}, "in_equilibrium_with": ["O₂ gas at 1000 K and 1 bar", "solid LaF₃ from the Materials Project"], "adds_to_formation_energy_eV": 3.01}, "unpaired_electrons": {"+1": 0, "0": 1, "-1": 0}, "capture_of_a_carrier": {"charge_before": 0, "captures": "hole", "zero_phonon_line_eV": 4.21, "relaxation_energy_eV": null, "mean_phonon_energy_meV": null, "huang_rhys_factor": null, "classical_barrier_to_nonradiative_capture_eV": null, "emission_peak_if_radiative_eV": null, "emission_width_at_300_K_eV": null}}, "ground_state": {"method": "r²SCAN", "program": "our DFT code", "energy_above_hull_meV_per_atom": 0, "magnetic_order": "none"}, "notes_on_the_results": {"notes": ["Aligned by the mean electrostatic potential, HSE06's valence-band top lies 0.66 eV below r²SCAN's, and its conduction-band bottom 0.63 eV above r²SCAN's, whose gap is 5.08 eV with the supercell's settings. Unless it is said below, a deep level stays put while those edges move, so its depth changes by that edge's shift.", "The formation energies and levels are from single points in our DFT code with r²SCAN, at the same k-point, on the structures that VASP relaxed: the perfect cell's and the defect's at charges of +1, 0, −1, −2 and −3. The elements' energies are our DFT code's too, as the chemical potentials are. The structures, the spins, the orbitals that decide which states count and the relaxation that follows a capture are VASP's. So are r²SCAN's own gap and band edges above, and the energy by which the perfect crystal traps a carrier, which therefore compares only roughly with the energies here.", "At a charge of +1, its 4 nearest La (at first 2.63 Å away) move about 0.15 Å outwards, its 4 nearest F (at first 2.88 Å away) move about 0.2 Å inwards, and its 2 nearest O (at first 2.91 Å away) move about 0.15 Å inwards. At a charge of 0, with one unpaired electron and 79% of the atoms' spin on four La, its 4 nearest La (at first 2.63 Å away) move by under 0.05 Å on average, its 4 nearest F (at first 2.88 Å away) move by under 0.05 Å on average, and its 2 nearest O (at first 2.91 Å away) move by under 0.05 Å on average. At a charge of −1, its 4 nearest La (at first 2.63 Å away) move about 0.05 Å inwards, its 4 nearest F (at first 2.88 Å away) move about 0.1 Å outwards, and its 2 nearest O (at first 2.91 Å away) move by under 0.05 Å on average. At a charge of −2, with one unpaired electron and 44% of the atoms' spin on two La, its 4 nearest La (at first 2.63 Å away) move about 0.1 Å inwards, its 4 nearest F (at first 2.88 Å away) move about 0.15 Å outwards, and its 2 nearest O (at first 2.91 Å away) move about 0.05 Å outwards. At a charge of −3, with two unpaired electrons, its 4 nearest La (at first 2.63 Å away) move about 0.15 Å inwards, its 4 nearest F (at first 2.88 Å away) move about 0.2 Å outwards, and its 2 nearest O (at first 2.91 Å away) move about 0.1 Å outwards.", "At a charge of 0 the defect can capture a hole from the valence-band top, which frees 4.21 eV. The energy that the atoms then give to phonons is too sensitive to the small forces that were left on the initial structure, so it isn't given, and nor is what follows from it. Any error in HSE06's gap passes into these energies. The hole is taken from its band's edge, though by this method it first traps itself in this crystal, by 0.68 eV, which would lower the zero-phonon line by as much.", "Much of the conduction-band bottom lies on La, whose 4f levels r²SCAN misplaces, so the defect's levels are less sure than usual. At a charge of −2 or −3 the defect has more electrons than its kind usually holds. The extra electrons may be trapped on the host's atoms beside it, and no run shows whether they would be lower if trapped far away.", "A charge more negative than −1 would be unusual for this defect, and isn't counted. With the Fermi level at the conduction-band bottom, O on F's site and a distant vacancy of O together may cost less, so there this vacancy may turn into such a pair. Whether a charge more negative than −1 is stable isn't known, since that turns on an energy that this method can't give.", "These numbers aren't settled, and are only for information. With the Fermi level at the valence-band top, the formation energy came out at 11.26 eV at a charge of −2 and 16.91 eV at −3. Counted from the valence-band top, the runs put the level (−1/−2) at 5.58 eV and the level (−2/−3) at 5.65 eV.", "F₂ and O₂ are taken as no richer than at 1000 K and 1 bar, and all else is at 0 K. With the Fermi level less than 3.85 eV above the valence-band top, or less than 0.68 eV below the conduction-band bottom, its energy is below zero, so it would form until it had pushed the Fermi level back.", "Each charge's spin was chosen in PBEsol, at a k-point that splits degenerate levels, so a higher one may be the true one. HSE06 often makes so wide a gap too narrow, by a few tenths of an eV or, in the widest, by over 2 eV, so levels may lie further from one edge or both than is given, and one just inside the true gap may be missed. The edges' error also passes into the formation energies of charged states, and of those with a shallow or localised carrier."]}, "run_times": {"this_property": ["Our DFT code, r²SCAN single point, 7 runs: from 8 s (6 atoms, 96 k-points) to 80 s (47 atoms, 1 k-point, spin-polarised, charged cell) on 4 vCPUs (Intel Xeon), summing to 4.4 min.", "Our DFT code, HSE06 single point with band energies (6 atoms, 64 k-points, bands at 4 k-points): 23 s on 16 vCPUs (AMD EPYC).", "Our DFT code, r²SCAN single point with band energies (6 atoms, 245 k-points, bands at 4 k-points): 9 s on 4 vCPUs (Intel Xeon).", "Our DFT code, r²SCAN DFPT Γ-point phonons, permittivity and Born charges with their ground state (6 atoms, 96 k-points, further k-points of its own for the field's response): 34 s on 4 vCPUs (Intel Xeon).", "pydefect, finite-size charge corrections, 15 runs: 2 to 3 s each on 4 vCPUs, summing to 32 s.", "Its runs, timed or not, include those on the perfect crystal, and any on an element, but not those behind its hull of competing phases."]}}